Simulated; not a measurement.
{"formula": "Mg2NiRuAs2", "space_group": "Ibam", "property": "electric field gradients and quadrupole couplings", "method": {"name": "r²SCAN", "program": "our DFT code", "known_error": "In our tests on 74 crystals, 83 quadrupole couplings of various elements lay typically 10% from the measured ones, and within 25% four times in five, though small ones can be far off."}, "notes": ["The gradients are for atoms at rest. Vzz is the tensor's principal value of largest size. A coupling is the size of eQVzz/h, for the isotope's tabulated quadrupole moment Q (Stone, IAEA, INDC(NDS)-0833, 2021).", "The gradient at Ni is less sure than the known error says. In our repeats of gradients over 0.3 × 10²¹ V/m² that passed our other checks, our DFT code's and VASP's sizes differed by over a quarter at 17 of 48 sites of Ni and 12 of 44 of Ir, against 4% of all others."], "caution": "Some of these results are doubtful; see the notes after them.", "values": {"sites": {"Mg": {"Vzz_1e21_V_per_m2": -1.35, "asymmetry": 0.18, "isotope": "25Mg", "quadrupole_coupling_size_MHz": 6.5, "highest_NQR_line_MHz": 1.94}, "Ni": {"Vzz_1e21_V_per_m2": 1.95, "asymmetry": 0.88, "isotope": "61Ni", "quadrupole_coupling_size_MHz": 7.64, "highest_NQR_line_MHz": 4.28}, "Ru": {"Vzz_1e21_V_per_m2": 1.86, "asymmetry": 0.84, "isotope": "101Ru", "quadrupole_coupling_size_MHz": 20.7, "highest_NQR_line_MHz": 5.61}, "As": {"Vzz_1e21_V_per_m2": -8.74, "asymmetry": 0.19, "Vzz_axis": "towards a neighbouring Mg", "isotope": "75As", "quadrupole_coupling_size_MHz": 65.7, "highest_NQR_line_MHz": 33.1}}}, "structure": {"cell": {"a": 5.561, "b": 12.048, "c": 5.811}, "sites": [["Mg", "8j", 0.2485, 0.1569, 0], ["Ni", "4a", 0, 0, 0.25], ["Ru", "4b", 0.5, 0, 0.25], ["As", "8j", 0.2422, 0.881, 0]], "relaxed_in": "r²SCAN", "starting_structure": "a calculated one from the Alexandria database"}, "ground_state": {"method": "r²SCAN", "program": "our DFT code", "energy_above_hull_meV_per_atom": 65, "magnetic_order": "none"}, "notes_on_the_results": {"notes": ["By Löwdin's projections, As's p orbital along the axis of Vzz holds 1.50 electrons, and the two across it 1.37 each on average. These counts move charge from anions to cations, so they compare only between sites with like neighbours, and to about 0.03 electron. In our tests an imbalance of under 0.2 electron followed the gradient poorly.", "At Mg, Ni and Ru, a coarser mesh of k-points may change the gradient by up to a quarter, or by 0.04 × 10²¹ V/m² where it is small.", "Where the asymmetry is near 1, Vzz's sign and axis say little."]}, "run_times": {"this_property": ["Our DFT code, r²SCAN single point with electric field gradients (12 atoms, 1,024 k-points): 19 s on 16 vCPUs (AMD EPYC).", "Our DFT code, r²SCAN single point with electric field gradients (12 atoms, 432 k-points): 40 s on 4 vCPUs (AMD EPYC).", "Our DFT code, r²SCAN single point (12 atoms, 432 k-points): 58 s on 4 vCPUs (AMD EPYC).", "Together these used 12 vCPU-minutes."]}}